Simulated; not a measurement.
{"material": "amorphous Hf₀.₈Zr₀.₂O₁.₇₁N₀.₁₉ on GaN", "family": "amorphous insulators on GaN and silicon carbide", "design": {"channel": "GaN", "host": "Hf", "guest": "Zr", "share": 0.2, "nitrogen": 0.1}, "what": "one cell of amorphous Hf₀.₈Zr₀.₂O₁.₇₁N₀.₁₉", "formula": "Hf28Zr7N6O61", "method": "Quenched from the melt with the learned potential PET-MAD, which also gave the vibrations, and relaxed with its cell in r²SCAN (our DFT code). The gap with vibrations is from one snapshot, so its difference from the gap at rest is noisy. A gap is at Γ. It passes over one filled level for every 20 anions, and up to as many empty ones that are spread over fewer than ten atoms. The optical permittivity is from r²SCAN in VASP.", "check_against_measurements": {"summary": "Barriers for holes were compared with 18 photoemission values from three groups, mostly of simple oxides on GaN. A change of insulator within one group's values was 0.63 eV off, against 1.03 eV for predicting no change, but among the metal oxides alone it was hardly better than predicting no change. Barriers for electrons failed the same check (1.6 eV off, no better than no change), and oxynitrides, the interface's own dipole and the other properties are unchecked.", "properties": {"barrier for holes": {"bar": "missed, with an error in a change of 0.63 eV, where 0.5 was allowed and predicting no change gives 1.03", "least_change_taken_as_resolved": "0.65 eV"}}, "failed": {"barrier for electrons": "an error in a change of 1.63 eV, against a bar of 0.50 and 1.60 for predicting no change"}}, "known_limit": "Against 12 measured cases on GaN and SiC, ten of this method's conduction edges were within about 0.8 eV, as often high as low. MgO's was about 3 eV too low, and that of an oxide of Al and Ti 1.5 eV too high. So a change in the barrier for electrons between insulators was no better than predicting none.", "caveats": ["By our own rule, a cell is partly crystallised if its cations' strongest Bragg peak is over half a perfect crystal's. Glassy ones have 0.15 to 0.4 of it, and some lie between.", "The hybrid's gaps of these glasses can miss those of real films by about 2 eV either way. Silica's is 9.9 eV against a measured 8.9 (Afanas'ev and Stesmans, 2000), and MgO's barriers on GaN are 2.3 eV for holes and 0.1 for electrons, against a measured 1.2 and 2.8 (Supardan and colleagues, 2019)."], "quench_ps": 13.8, "partly_crystallised": false, "density_g_cm3": 8.268, "optical_permittivity_zz": 4.429, "gap_ev": {"r2scan": 4.009, "hse06": 4.961, "dielectric_dependent_pbe0": 5.508, "dielectric_dependent_pbe0_with_vibrations": 5.072}, "cations": {"Hf": {"anions_around": 6.214, "median_bond_angstrom": 2.117}, "Zr": {"anions_around": 6.429, "median_bond_angstrom": 2.118}}, "largest_force_left_ev_angstrom": 0.058, "structure_from_learned_potential": {"lattice_angstrom": [[11.025, 0.0, 0.0], [0.0, 11.025, 0.0], [0.0, 0.0, 11.025]], "sites_fractional": [["O", 0.3662, 0.6221, 0.1129], ["O", 0.676, 0.87, 0.7613], ["O", 0.1878, 0.5882, 0.8186], ["O", 0.6318, 0.7847, 0.3078], ["Hf", 0.9257, 0.0277, 0.5195], ["Zr", 0.151, 0.4125, 0.8348], ["N", 0.7128, 0.2319, 0.3995], ["Hf", 0.9831, 0.1544, 0.9479], ["O", 0.0012, 0.6538, 0.6213], ["O", 0.1021, 0.6759, 0.3701], ["Hf", 0.165, 0.1716, 0.6328], ["O", 0.6751, 0.9764, 0.1917], ["Zr", 0.3629, 0.5043, 0.2632], ["O", 0.0777, 0.0067, 0.6355], ["O", 0.1641, 0.7642, 0.0671], ["Hf", 0.7357, 0.0413, 0.8143], ["Hf", 0.1089, 0.2907, 0.1703], ["Hf", 0.318, 0.6818, 0.7429], ["O", 0.4164, 0.8729, 0.7657], ["Hf", 0.5285, 0.5764, 0.0373], ["O", 0.061, 0.2233, 0.7877], ["Zr", 0.8815, 0.3063, 0.4058], ["O", 0.7622, 0.945, 0.4622], ["Hf", 0.1387, 0.5752, 0.5162], ["O", 0.1899, 0.8947, 0.2411], ["O", 0.3388, 0.5543, 0.6187], ["O", 0.5656, 0.2026, 0.9963], ["O", 0.4999, 0.1804, 0.2185], ["N", 0.2113, 0.7536, 0.5916], ["N", 0.5158, 0.0935, 0.4696], ["Zr", 0.2221, 0.8336, 0.4203], ["N", 0.8133, 0.2195, 0.8716], ["O", 0.6752, 0.5963, 0.1554], ["Hf", 0.725, 0.8097, 0.5988], ["N", 0.4962, 0.4282, 0.1501], ["O", 0.7642, 0.4561, 0.3371], ["O", 0.7467, 0.6527, 0.5052], ["O", 0.9901, 0.2162, 0.5565], ["O", 0.9812, 0.7529, 0.8469], ["N", 0.9456, 0.877, 0.1402], ["Zr", 0.0288, 0.7204, 0.203], ["Hf", 0.6672, 0.6138, 0.348], ["Hf", 0.3657, 0.1341, 0.3544], ["Hf", 0.0613, 0.8205, 0.6872], ["O", 0.1289, 0.0342, 0.964], ["O", 0.2474, 0.4709, 0.4087], ["O", 0.7852, 0.3623, 0.5906], ["Zr", 0.5169, 0.0441, 0.0916], ["O", 0.269, 0.3716, 0.1547], ["Hf", 0.6331, 0.2074, 0.567], ["Hf", 0.8418, 0.4948, 0.1605], ["O", 0.8498, 0.6759, 0.2557], ["O", 0.5166, 0.3344, 0.6075], ["O", 0.9039, 0.9925, 0.8914], ["O", 0.4316, 0.9607, 0.2479], ["O", 0.9874, 0.1496, 0.1268], ["O", 0.5777, 0.0875, 0.7092], ["O", 0.9701, 0.6009, 0.0705], ["Hf", 0.3588, 0.3838, 0.5414], ["Hf", 0.6935, 0.325, 0.9721], ["O", 0.31, 0.9826, 0.4788], ["O", 0.938, 0.1258, 0.3572], ["O", 0.188, 0.1454, 0.2621], ["Hf", 0.7356, 0.8013, 0.1462], ["O", 0.3984, 0.906, 0.998], ["O", 0.938, 0.4554, 0.7667], ["O", 0.5504, 0.4283, 0.9254], ["O", 0.9866, 0.4624, 0.4902], ["Hf", 0.8577, 0.6255, 0.8863], ["Zr", 0.8602, 0.539, 0.6037], ["O", 0.4661, 0.6608, 0.8679], ["O", 0.3521, 0.1302, 0.0091], ["O", 0.5534, 0.8587, 0.5358], ["O", 0.9752, 0.3843, 0.2484], ["O", 0.4229, 0.3184, 0.3696], ["O", 0.8916, 0.8744, 0.632], ["Hf", 0.5513, 0.8225, 0.8941], ["O", 0.3068, 0.3663, 0.8935], ["O", 0.7379, 0.3291, 0.1462], ["Hf", 0.3367, 0.8034, 0.156], ["O", 0.1842, 0.8567, 0.8274], ["Hf", 0.8959, 0.2791, 0.711], ["O", 0.2731, 0.2171, 0.4986], ["O", 0.0688, 0.3257, 0.9943], ["O", 0.5203, 0.5181, 0.3738], ["O", 0.801, 0.1192, 0.6483], ["O", 0.5502, 0.774, 0.0794], ["Hf", 0.2927, 0.004, 0.882], ["Hf", 0.6069, 0.9601, 0.3654], ["Hf", 0.0441, 0.8687, 0.9702], ["Hf", 0.0431, 0.0161, 0.2493], ["O", 0.7436, 0.7413, 0.9669], ["Hf", 0.5974, 0.3313, 0.2871], ["O", 0.7941, 0.4811, 0.9784], ["O", 0.1976, 0.3641, 0.6578], ["O", 0.3087, 0.0922, 0.7231], ["O", 0.7703, 0.6468, 0.7311], ["O", 0.63, 0.9843, 0.9533], ["Hf", 0.4104, 0.3095, 0.0258], ["O", 0.041, 0.9216, 0.4129], ["Hf", 0.4455, 0.9901, 0.6143], ["O", 0.3377, 0.7209, 0.321]]}, "structure_after_r2scan": {"lattice_angstrom": [[10.81, 0.055, -0.166], [0.055, 11.105, -0.038], [-0.166, -0.038, 11.206]], "sites_fractional": [["O", 0.3647, 0.6253, 0.1178], ["O", 0.6758, 0.8685, 0.7616], ["O", 0.1879, 0.5863, 0.8119], ["O", 0.6319, 0.7816, 0.3049], ["Hf", 0.923, 0.0288, 0.516], ["Zr", 0.1492, 0.4118, 0.8335], ["N", 0.7142, 0.2342, 0.4015], ["Hf", 0.9863, 0.1534, 0.9444], ["O", 0.0002, 0.6569, 0.6194], ["O", 0.1021, 0.6785, 0.3696], ["Hf", 0.1671, 0.1716, 0.6313], ["O", 0.6742, 0.9735, 0.1945], ["Zr", 0.3615, 0.5082, 0.266], ["O", 0.0788, 0.0059, 0.6306], ["O", 0.1655, 0.7658, 0.066], ["Hf", 0.7329, 0.0406, 0.813], ["Hf", 0.1072, 0.2884, 0.1673], ["Hf", 0.3186, 0.6807, 0.7434], ["O", 0.4193, 0.8731, 0.7656], ["Hf", 0.5247, 0.5767, 0.0406], ["O", 0.0634, 0.2203, 0.7864], ["Zr", 0.8854, 0.309, 0.4064], ["O", 0.7609, 0.9424, 0.462], ["Hf", 0.1398, 0.582, 0.5143], ["O", 0.1833, 0.8931, 0.2412], ["O", 0.3343, 0.5538, 0.6191], ["O", 0.5726, 0.2024, 0.0077], ["O", 0.4917, 0.1855, 0.2152], ["N", 0.2122, 0.7572, 0.5902], ["N", 0.5166, 0.0889, 0.4675], ["Zr", 0.2192, 0.8364, 0.4202], ["N", 0.812, 0.2178, 0.8675], ["O", 0.6772, 0.5966, 0.155], ["Hf", 0.7246, 0.8071, 0.6018], ["N", 0.4948, 0.4321, 0.1555], ["O", 0.7673, 0.4556, 0.3326], ["O", 0.7485, 0.6526, 0.5064], ["O", 0.9884, 0.2171, 0.557], ["O", 0.9783, 0.7519, 0.8463], ["N", 0.9408, 0.876, 0.135], ["Zr", 0.0312, 0.725, 0.201], ["Hf", 0.6727, 0.6138, 0.3478], ["Hf", 0.3648, 0.1398, 0.354], ["Hf", 0.061, 0.8213, 0.6869], ["O", 0.132, 0.0301, 0.9603], ["O", 0.2498, 0.4751, 0.4107], ["O", 0.7849, 0.3644, 0.5914], ["Zr", 0.5167, 0.045, 0.091], ["O", 0.268, 0.37, 0.1618], ["Hf", 0.6326, 0.2051, 0.5638], ["Hf", 0.845, 0.4952, 0.1595], ["O", 0.8543, 0.6762, 0.2562], ["O", 0.5175, 0.332, 0.6114], ["O", 0.9038, 0.9915, 0.8891], ["O", 0.43, 0.9641, 0.2457], ["O", 0.9855, 0.146, 0.1206], ["O", 0.5757, 0.0878, 0.7046], ["O", 0.9713, 0.6027, 0.0712], ["Hf", 0.3573, 0.3832, 0.5436], ["Hf", 0.697, 0.3241, 0.9731], ["O", 0.307, 0.9857, 0.4759], ["O", 0.9395, 0.1294, 0.3566], ["O", 0.1871, 0.143, 0.2596], ["Hf", 0.7363, 0.7993, 0.1478], ["O", 0.3972, 0.9055, 0.9992], ["O", 0.9421, 0.4532, 0.7677], ["O", 0.5456, 0.4244, 0.9353], ["O", 0.9884, 0.4635, 0.4938], ["Hf", 0.8567, 0.6254, 0.8884], ["Zr", 0.8616, 0.5374, 0.6082], ["O", 0.4662, 0.6603, 0.871], ["O", 0.3548, 0.1298, 0.0006], ["O", 0.5514, 0.8552, 0.5342], ["O", 0.9804, 0.3839, 0.2493], ["O", 0.428, 0.3187, 0.3755], ["O", 0.8894, 0.8798, 0.6337], ["Hf", 0.5551, 0.821, 0.8963], ["O", 0.3034, 0.3718, 0.9082], ["O", 0.7426, 0.3323, 0.1451], ["Hf", 0.3366, 0.8061, 0.1574], ["O", 0.1851, 0.853, 0.8264], ["Hf", 0.8938, 0.2762, 0.7107], ["O", 0.2696, 0.2193, 0.496], ["O", 0.0666, 0.3225, 0.9932], ["O", 0.5232, 0.5219, 0.3732], ["O", 0.8001, 0.1187, 0.6477], ["O", 0.5501, 0.7731, 0.0794], ["Hf", 0.2953, 0.0013, 0.8779], ["Hf", 0.6027, 0.9533, 0.3639], ["Hf", 0.0423, 0.8682, 0.9678], ["Hf", 0.0379, 0.0179, 0.2483], ["O", 0.7404, 0.7397, 0.9666], ["Hf", 0.5986, 0.3334, 0.2873], ["O", 0.7961, 0.4803, 0.9776], ["O", 0.2077, 0.3561, 0.6661], ["O", 0.31, 0.0876, 0.7205], ["O", 0.7689, 0.645, 0.7316], ["O", 0.6272, 0.9863, 0.9504], ["Hf", 0.4124, 0.3084, 0.0347], ["O", 0.0343, 0.9217, 0.4082], ["Hf", 0.4446, 0.9876, 0.6122], ["O", 0.3386, 0.7276, 0.321]]}, "run_times": ["r²SCAN and HSE06 on the channel's crystal in our DFT code (4 atoms): 11 s on 16 vCPUs (Intel Xeon).", "melt, quench and vibrations of the glass with PET-MAD, 6 runs (102 atoms): 1,364 to 1,924 s each on 4 vCPUs (AMD EPYC, Intel Xeon).", "r²SCAN relaxation of the glass in our DFT code, 6 runs (102 atoms): 224 to 670 s each on 16 vCPUs (Intel Xeon).", "levels of the glass in our DFT code, once with HSE06 and twice with dielectric-dependent PBE0, 6 runs (102 atoms): 634 to 1,462 s each on 16 vCPUs (Intel Xeon).", "melt and quench of the insulator on the channel with PET-MAD, 10 runs (281 atoms): 1,383 to 2,336 s each on 16 vCPUs (AMD EPYC, Intel Xeon).", "r²SCAN relaxation of the stack in our DFT code, 10 runs (371 atoms): 406 to 1,222 s each on 16 vCPUs (Intel Xeon)."]}